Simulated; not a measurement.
{"material": "In₀.₂₅Al₀.₅Ga₀.₂₅N/In₀.₁₂₅Al₀.₇₅Ga₀.₁₂₅N on GaN(0001)", "family": "junctions of wurtzite nitrides and oxides", "design": {"substrate": "GaN", "face": "0001", "first": "In0.25Al0.5Ga0.25N", "second": "In0.125Al0.75Ga0.125N"}, "junction": "In₀.₂₅Al₀.₅Ga₀.₂₅N/In₀.₁₂₅Al₀.₇₅Ga₀.₁₂₅N on GaN(0001)", "substrate": "GaN", "face": "0001", "method": "VASP 6.6.1, with our DFT code for larger cells. Each layer is strained to the substrate's lattice and relaxed in r²SCAN+rVV10. Its band edges are HSE06's, plus the shift that spin–orbit coupling gives the valence edge in r²SCAN. A superlattice of the two, relaxed in r²SCAN, lines them up. An alloy's conduction edge is the centre of its lowest unfolded valley. For both layers, our DFT code then relaxed the small cell and several random ones of 256 atoms in r²SCAN+rVV10, under the same strain, and calculated their levels in HSE06. The random cells' mean edges take the place of the small cell's. They are lined up with that cell by the mean potential at their atoms. The two programs' energies are matched at the small cell's highest filled and lowest empty levels, and our DFT code's unfolded weights are scaled to match VASP's in the small cell. The superlattice, the spin–orbit shift and the structures that are shown are the small cell's.", "check_against_measurements": {"summary": "Against ten measured wurtzite junctions, all with GaN or ZnO as one side, changes in the barrier for holes were worse than predicting none. That comes from ScAlN on GaN, which missed a second-hand value (Jin et al., 2020, as quoted by Lonergan et al., 2026) by 0.79 eV. Our DFT code gives the same barrier within 0.01, and the cause is unchecked. Scandium was left out of these rules after that was seen. The other nine missed by 0.07 on average, where their measured barriers average only 0.11 and none is over 0.25, so they miss the bar too. Of four barriers for electrons, two came out at about half the measured value, and one at over twice it. Larger barriers are unchecked, and the gaps weren't scored.", "properties": {"barrier for electrons": {"bar": "missed, with only four measured junctions against the six needed, which were 0.18 eV off on barriers that average 0.33", "least_change_taken_as_resolved": "0.35 eV"}, "barrier for holes": {"bar": "missed, with an error in a change of 0.25 eV, or 0.09 without one junction with scandium, where predicting no change has 0.17 and the bar is half of that", "least_change_taken_as_resolved": "0.35 eV"}}, "failed": {"barrier for holes, counting one junction with scandium, which was then left out of the family": "an error in a change of 0.25 eV, against a bar of 0.09 and 0.17 for predicting no change"}}, "limits": "The atoms are at rest and the interfaces abrupt. Each layer is taken as coherent and uniform, whether or not it could be grown so. This method's gaps are mostly too small, by up to about 0.3 eV in cubic III–V compounds, 0.5 in cubic II–VI ones and 0.9 in ZnO, so it can close a narrow gap that is really open. On this polar face the layers' polarisation gives them fields. The barriers are the steps at the interfaces, without those. In the first layer, the small cell lines indium up in a chain, which tends to lift and split its top valence levels. That is why the edges are from larger cells. The splitting and the structures that are shown, the superlattice's too, have the chain, and aren't the random alloy's. The random cells' standard errors are only from the scatter between them, and their edges aren't known to have converged with their size. In both layers, the highest level of some random cells is a tail state with little of Γ's weight, and their band itself lies lower. The line-up is the mean over two cuts of the alloy's cell, of which the first is shown. The check against measurements was made without the larger cells, so it doesn't test that step.", "definition": "A barrier is the step in energy that a carrier meets in passing from the first layer into the second, as the mean of the superlattice's two interfaces. For electrons it is the second layer's conduction edge less the first's, and for holes the first layer's valence edge less the second's.", "barriers_eV": {"HSE06": {"electrons": 0.654, "holes": 0.307}, "HSE06 with spin–orbit coupling": {"electrons": 0.654, "holes": 0.306}}, "alignment_as_calculated": "of type I, with both carriers in the first layer, though its smaller barrier is near enough to zero for the method's error to change the type", "fields_along_0001_in_the_superlattices_layers_MV_per_cm": [-2.8, 4.5], "first_layer": {"material": "In0.25Al0.5Ga0.25N", "cell": "one special quasirandom structure of 32 atoms, and 12 random cells of 256 for its edges", "unstrained_a_by_Vegards_law_A": 3.232, "mean_strain_in_plane_percent": -1.55, "strain_along_growth_axis_percent": 1.38, "mean_tensile_stress_in_plane_GPa": -5.8, "mean_bond_lengths_A": {"Al–N": 1.903, "Ga–N": 1.95, "In–N": 2.095}, "band_gap_eV": {"HSE06": 3.122, "HSE06 with spin–orbit coupling": 3.125}, "standard_errors_of_the_random_cells_mean_eV": {"valence_edge": 0.016, "conduction_edge": 0.005, "gap": 0.018}, "small_cells_HSE06_valleys_above_its_own_conduction_edge_eV": {"Γ": [0.0], "U": [2.04, 1.98, 2.01], "K": [2.59], "M": [3.05, 2.93, 2.94]}, "small_cells_r2SCAN_splitting_of_top_two_valence_bands_by_strain_and_its_low_symmetry_eV": 0.097, "small_cells_own_highest_level_above_the_valence_edge_eV": 0.231, "structure_before_relaxing": {"cell_A": [[6.364, 0.0, 0.0], [-3.182, 5.511, 0.0], [0.0, 0.0, 10.516]], "symbols": ["In", "N", "Al", "N", "Ga", "N", "Al", "N", "Ga", "N", "Al", "N", "In", "N", "Al", "N", "In", "N", "Ga", "N", "Al", "N", "Al", "N", "Ga", "N", "In", "N", "Al", "N", "Al", "N"], "positions_A": [[0.0, 1.837, 1.314], [0.0, 1.837, 3.286], [1.591, 0.919, 3.943], [1.591, 0.919, 0.657], [0.0, 1.837, 6.572], [0.0, 1.837, 8.544], [1.591, 0.919, 9.201], [1.591, 0.919, 5.915], [-1.591, 4.593, 1.314], [-1.591, 4.593, 3.286], [0.0, 3.674, 3.943], [0.0, 3.674, 0.657], [-1.591, 4.593, 6.572], [-1.591, 4.593, 8.544], [0.0, 3.674, 9.201], [0.0, 3.674, 5.915], [3.182, 1.837, 1.314], [3.182, 1.837, 3.286], [4.773, 0.919, 3.943], [4.773, 0.919, 0.657], [3.182, 1.837, 6.572], [3.182, 1.837, 8.544], [4.773, 0.919, 9.201], [4.773, 0.919, 5.915], [1.591, 4.593, 1.314], [1.591, 4.593, 3.286], [3.182, 3.674, 3.943], [3.182, 3.674, 0.657], [1.591, 4.593, 6.572], [1.591, 4.593, 8.544], [3.182, 3.674, 9.201], [3.182, 3.674, 5.915]]}, "structure_after_relaxing": {"cell_A": [[6.364, 0.0, 0.0], [-3.182, 5.511, 0.0], [0.0, 0.0, 10.561]], "symbols": ["In", "N", "Al", "N", "Ga", "N", "Al", "N", "Ga", "N", "Al", "N", "In", "N", "Al", "N", "In", "N", "Ga", "N", "Al", "N", "Al", "N", "Ga", "N", "In", "N", "Al", "N", "Al", "N"], "positions_A": [[-0.017, 1.824, 1.362], [0.025, 1.85, 3.501], [1.604, 0.917, 4.015], [1.574, 0.831, 0.491], [0.025, 1.858, 6.593], [0.004, 1.85, 8.587], [1.582, 0.916, 9.206], [1.637, 1.033, 5.9], [-1.578, 4.611, 1.253], [-1.467, 4.676, 3.276], [0.017, 3.702, 3.953], [0.003, 3.756, 0.555], [-1.552, 4.592, 6.663], [-1.592, 4.579, 8.763], [0.007, 3.676, 9.237], [0.146, 3.662, 5.848], [3.195, 1.815, 1.304], [3.161, 1.711, 3.412], [4.761, 0.892, 4.064], [4.786, 0.813, 0.431], [3.166, 1.829, 6.658], [3.167, 1.83, 8.579], [4.769, 0.901, 9.135], [4.74, 0.888, 6.051], [1.575, 4.613, 1.244], [1.464, 4.647, 3.214], [3.167, 3.705, 4.005], [3.174, 3.774, 0.565], [1.579, 4.577, 6.659], [1.569, 4.575, 8.561], [3.158, 3.677, 9.216], [3.06, 3.603, 6.12]]}}, "second_layer": {"material": "In0.125Al0.75Ga0.125N", "cell": "one special quasirandom structure of 32 atoms, and 6 random cells of 256 for its edges", "unstrained_a_by_Vegards_law_A": 3.167, "mean_strain_in_plane_percent": 0.47, "strain_along_growth_axis_percent": -0.08, "mean_tensile_stress_in_plane_GPa": 2.3, "mean_bond_lengths_A": {"Al–N": 1.907, "Ga–N": 1.958, "In–N": 2.098}, "band_gap_eV": {"HSE06": 4.084, "HSE06 with spin–orbit coupling": 4.085}, "standard_errors_of_the_random_cells_mean_eV": {"valence_edge": 0.016, "conduction_edge": 0.006, "gap": 0.021}, "small_cells_HSE06_valleys_above_its_own_conduction_edge_eV": {"Γ": [0.0], "U": [1.59, 1.61, 1.58], "K": [2.04], "M": [2.38, 2.4, 2.32]}, "small_cells_r2SCAN_splitting_of_top_two_valence_bands_by_strain_and_its_low_symmetry_eV": 0.074, "small_cells_own_highest_level_above_the_valence_edge_eV": 0.052, "structure_before_relaxing": {"cell_A": [[6.364, 0.0, 0.0], [-3.182, 5.511, 0.0], [0.0, 0.0, 10.149]], "symbols": ["In", "N", "Al", "N", "Al", "N", "Ga", "N", "Al", "N", "In", "N", "Al", "N", "Al", "N", "Ga", "N", "Al", "N", "Al", "N", "Al", "N", "Al", "N", "Al", "N", "Al", "N", "Al", "N"], "positions_A": [[0.0, 1.837, 1.269], [0.0, 1.837, 3.172], [1.591, 0.919, 3.806], [1.591, 0.919, 0.634], [0.0, 1.837, 6.343], [0.0, 1.837, 8.246], [1.591, 0.919, 8.881], [1.591, 0.919, 5.709], [-1.591, 4.593, 1.269], [-1.591, 4.593, 3.172], [0.0, 3.674, 3.806], [0.0, 3.674, 0.634], [-1.591, 4.593, 6.343], [-1.591, 4.593, 8.246], [0.0, 3.674, 8.881], [0.0, 3.674, 5.709], [3.182, 1.837, 1.269], [3.182, 1.837, 3.172], [4.773, 0.919, 3.806], [4.773, 0.919, 0.634], [3.182, 1.837, 6.343], [3.182, 1.837, 8.246], [4.773, 0.919, 8.881], [4.773, 0.919, 5.709], [1.591, 4.593, 1.269], [1.591, 4.593, 3.172], [3.182, 3.674, 3.806], [3.182, 3.674, 0.634], [1.591, 4.593, 6.343], [1.591, 4.593, 8.246], [3.182, 3.674, 8.881], [3.182, 3.674, 5.709]]}, "structure_after_relaxing": {"cell_A": [[6.364, 0.0, 0.0], [-3.182, 5.511, 0.0], [0.0, 0.0, 10.17]], "symbols": ["In", "N", "Al", "N", "Al", "N", "Ga", "N", "Al", "N", "In", "N", "Al", "N", "Al", "N", "Ga", "N", "Al", "N", "Al", "N", "Al", "N", "Al", "N", "Al", "N", "Al", "N", "Al", "N"], "positions_A": [[-0.011, 1.827, 1.24], [-0.0, 1.696, 3.358], [1.593, 0.898, 3.853], [1.696, 0.836, 0.593], [-0.002, 1.812, 6.378], [-0.035, 1.846, 8.288], [1.616, 0.914, 8.837], [1.599, 0.898, 5.773], [-1.599, 4.601, 1.21], [-1.716, 4.673, 3.114], [0.005, 3.719, 3.847], [-0.002, 3.82, 0.58], [-1.611, 4.586, 6.387], [-1.613, 4.549, 8.266], [-0.001, 3.694, 8.834], [0.003, 3.674, 5.97], [3.188, 1.832, 1.265], [3.185, 1.836, 3.269], [4.773, 0.897, 3.856], [4.664, 0.834, 0.531], [3.185, 1.842, 6.321], [3.218, 1.873, 8.218], [4.75, 0.911, 8.831], [4.766, 0.895, 5.77], [1.596, 4.61, 1.196], [1.719, 4.679, 3.103], [3.181, 3.7, 3.786], [3.181, 3.703, 0.612], [1.612, 4.589, 6.395], [1.611, 4.589, 8.283], [3.181, 3.669, 8.873], [3.18, 3.682, 5.716]]}}, "superlattice_before_relaxing": {"cell_A": [[6.364, 0.0, 0.0], [-3.182, 5.511, 0.0], [0.0, 0.0, 31.097]], "symbols": ["In", "N", "Al", "N", "Ga", "N", "Al", "N", "Ga", "N", "Al", "N", "In", "N", "Al", "N", "In", "N", "Ga", "N", "Al", "N", "Al", "N", "Ga", "N", "In", "N", "Al", "N", "Al", "N", "In", "N", "Al", "N", "Ga", "N", "Al", "N", "In", "N", "Ga", "N", "Ga", "N", "In", "N", "In", "N", "Al", "N", "Al", "N", "Ga", "N", "Al", "N", "In", "N", "Al", "N", "Al", "N", "Ga", "N", "Al", "N", "Al", "N", "Al", "N", "Al", "N", "Al", "N", "Al", "N", "Al", "N", "In", "N", "Al", "N", "Al", "N", "In", "N", "Ga", "N", "Al", "N", "Al", "N", "Al", "N"], "positions_A": [[-0.017, 1.824, 1.362], [0.025, 1.85, 3.501], [1.604, 0.917, 4.015], [1.574, 0.831, 0.491], [0.025, 1.858, 6.593], [0.004, 1.85, 8.587], [1.582, 0.916, 9.206], [1.637, 1.033, 5.9], [-1.578, 4.611, 1.253], [-1.467, 4.676, 3.276], [0.017, 3.702, 3.953], [0.003, 3.756, 0.555], [-1.552, 4.592, 6.663], [-1.592, 4.579, 8.763], [0.007, 3.676, 9.237], [0.146, 3.662, 5.848], [3.195, 1.815, 1.304], [3.161, 1.711, 3.412], [4.761, 0.892, 4.064], [4.786, 0.813, 0.431], [3.166, 1.829, 6.658], [3.167, 1.83, 8.579], [4.769, 0.901, 9.135], [4.74, 0.888, 6.051], [1.575, 4.613, 1.244], [1.464, 4.647, 3.214], [3.167, 3.705, 4.005], [3.174, 3.774, 0.565], [1.579, 4.577, 6.659], [1.569, 4.575, 8.561], [3.158, 3.677, 9.216], [3.06, 3.603, 6.12], [-0.017, 1.824, 11.923], [0.025, 1.85, 14.062], [1.604, 0.917, 14.577], [1.574, 0.831, 11.052], [-1.578, 4.611, 11.814], [-1.467, 4.676, 13.837], [0.017, 3.702, 14.515], [0.003, 3.756, 11.117], [3.195, 1.815, 11.866], [3.161, 1.711, 13.973], [4.761, 0.892, 14.626], [4.786, 0.813, 10.992], [1.575, 4.613, 11.806], [1.464, 4.647, 13.776], [3.167, 3.705, 14.566], [3.174, 3.774, 11.126], [-0.011, 1.827, 17.082], [-0.0, 1.696, 19.201], [1.593, 0.898, 19.696], [1.696, 0.836, 16.435], [-0.002, 1.812, 22.22], [-0.035, 1.846, 24.131], [1.616, 0.914, 24.679], [1.599, 0.898, 21.615], [-1.599, 4.601, 17.052], [-1.716, 4.673, 18.956], [0.005, 3.719, 19.689], [-0.002, 3.82, 16.422], [-1.611, 4.586, 22.229], [-1.613, 4.549, 24.108], [-0.001, 3.694, 24.676], [0.003, 3.674, 21.812], [3.188, 1.832, 17.107], [3.185, 1.836, 19.111], [4.773, 0.897, 19.698], [4.664, 0.834, 16.373], [3.185, 1.842, 22.163], [3.218, 1.873, 24.06], [4.75, 0.911, 24.673], [4.766, 0.895, 21.612], [1.596, 4.61, 17.038], [1.719, 4.679, 18.945], [3.181, 3.7, 19.628], [3.181, 3.703, 16.454], [1.612, 4.589, 22.238], [1.611, 4.589, 24.125], [3.181, 3.669, 24.715], [3.18, 3.682, 21.558], [-0.011, 1.827, 27.252], [-0.0, 1.696, 29.371], [1.593, 0.898, 29.866], [1.696, 0.836, 26.605], [-1.599, 4.601, 27.222], [-1.716, 4.673, 29.126], [0.005, 3.719, 29.86], [-0.002, 3.82, 26.592], [3.188, 1.832, 27.277], [3.185, 1.836, 29.282], [4.773, 0.897, 29.868], [4.664, 0.834, 26.544], [1.596, 4.61, 27.208], [1.719, 4.679, 29.115], [3.181, 3.7, 29.798], [3.181, 3.703, 26.625]]}, "superlattice_after_relaxing": {"cell_A": [[6.364, 0.0, 0.0], [-3.182, 5.511, 0.0], [0.0, 0.0, 31.097]], "symbols": ["In", "N", "Al", "N", "Ga", "N", "Al", "N", "Ga", "N", "Al", "N", "In", "N", "Al", "N", "In", "N", "Ga", "N", "Al", "N", "Al", "N", "Ga", "N", "In", "N", "Al", "N", "Al", "N", "In", "N", "Al", "N", "Ga", "N", "Al", "N", "In", "N", "Ga", "N", "Ga", "N", "In", "N", "In", "N", "Al", "N", "Al", "N", "Ga", "N", "Al", "N", "In", "N", "Al", "N", "Al", "N", "Ga", "N", "Al", "N", "Al", "N", "Al", "N", "Al", "N", "Al", "N", "Al", "N", "Al", "N", "In", "N", "Al", "N", "Al", "N", "In", "N", "Ga", "N", "Al", "N", "Al", "N", "Al", "N"], "positions_A": [[0.001, 1.736, 1.403], [0.032, 1.836, 3.549], [1.607, 0.921, 4.069], [1.605, 0.759, 0.517], [0.026, 1.864, 6.613], [0.0, 1.858, 8.595], [1.576, 0.925, 9.196], [1.646, 1.047, 5.944], [-1.592, 4.594, 1.387], [-1.477, 4.676, 3.378], [0.025, 3.691, 3.984], [-0.003, 3.728, 0.841], [-1.541, 4.599, 6.667], [-1.592, 4.59, 8.764], [0.005, 3.683, 9.222], [0.155, 3.661, 5.877], [3.187, 1.815, 1.323], [3.162, 1.701, 3.44], [4.766, 0.894, 4.106], [4.765, 0.764, 0.509], [3.173, 1.833, 6.692], [3.168, 1.836, 8.601], [4.772, 0.91, 9.137], [4.74, 0.896, 6.087], [1.601, 4.591, 1.352], [1.487, 4.645, 3.303], [3.17, 3.679, 4.07], [3.192, 3.779, 0.586], [1.58, 4.584, 6.677], [1.564, 4.587, 8.57], [3.156, 3.689, 9.196], [3.064, 3.605, 6.176], [-0.016, 1.848, 11.915], [0.03, 1.877, 14.068], [1.616, 0.895, 14.506], [1.559, 0.845, 11.036], [-1.585, 4.619, 11.76], [-1.474, 4.681, 13.753], [-0.009, 3.748, 14.488], [-0.0, 3.765, 11.093], [3.185, 1.835, 11.808], [3.141, 1.739, 13.913], [4.733, 0.897, 14.519], [4.792, 0.827, 10.994], [1.57, 4.617, 11.771], [1.458, 4.64, 13.736], [3.179, 3.725, 14.516], [3.166, 3.791, 11.095], [0.008, 1.841, 17.061], [0.001, 1.694, 19.179], [1.589, 0.906, 19.718], [1.691, 0.812, 16.376], [-0.003, 1.815, 22.226], [-0.035, 1.847, 24.112], [1.619, 0.917, 24.656], [1.595, 0.907, 21.615], [-1.588, 4.618, 17.111], [-1.705, 4.686, 18.989], [-0.004, 3.704, 19.718], [-0.002, 3.848, 16.411], [-1.614, 4.592, 22.221], [-1.615, 4.554, 24.083], [0.0, 3.699, 24.64], [0.003, 3.676, 21.818], [3.17, 1.804, 17.142], [3.177, 1.829, 19.126], [4.772, 0.905, 19.708], [4.669, 0.819, 16.442], [3.186, 1.848, 22.156], [3.22, 1.876, 24.035], [4.749, 0.912, 24.65], [4.77, 0.905, 21.604], [1.582, 4.611, 17.122], [1.7, 4.679, 18.995], [3.18, 3.702, 19.632], [3.178, 3.707, 16.646], [1.616, 4.595, 22.224], [1.615, 4.594, 24.094], [3.181, 3.672, 24.683], [3.182, 3.684, 21.547], [-0.01, 1.838, 27.197], [0.002, 1.7, 29.299], [1.592, 0.871, 29.758], [1.698, 0.836, 26.567], [-1.596, 4.594, 27.164], [-1.709, 4.647, 29.044], [0.001, 3.716, 29.832], [-0.0, 3.823, 26.532], [3.189, 1.84, 27.236], [3.186, 1.841, 29.221], [4.777, 0.873, 29.757], [4.663, 0.834, 26.507], [1.595, 4.602, 27.154], [1.713, 4.65, 29.04], [3.186, 3.71, 29.743], [3.181, 3.703, 26.57]]}, "run_times": ["r²SCAN+rVV10 relaxation of the 32-atom cell in our DFT code, 2 runs (32 atoms): 10 to 25 s each on 16 vCPUs (AMD EPYC, Intel Xeon).", "HSE06 levels of the 32-atom cell in our DFT code, 2 runs (32 atoms): 29 to 52 s each on 16 vCPUs (Intel Xeon).", "r²SCAN+rVV10 relaxation of a random cell of 256 atoms in our DFT code, 18 runs (256 atoms): 89 to 644 s each on 32 vCPUs (AMD EPYC, Intel Xeon).", "HSE06 levels of a random cell of 256 atoms in our DFT code, 6 runs (256 atoms): 118 to 309 s each on 32 vCPUs (AMD EPYC, Intel Xeon).", "HSE06 levels of a random cell of 256 atoms in our DFT code, 12 runs (256 atoms): 14 to 23 s each on one H100."]}